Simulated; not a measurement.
{"material": "P6₃/mmc Co(0001) on Pm-3n Nb₃Sn(111)", "family": "joints between two conductors", "design": {"substrate": "Nb3Sn", "film": "Co", "fit": 1}, "method": "One abrupt interface between two stoichiometric slabs in vacuum, at 0 K, with the film strained to the substrate. Indices are on the axes of each space group's standard setting. Each crystal was relaxed beforehand in r²SCAN+rVV10 in VASP. The learned potential PET-MAD ranked its faces and endings, and with D3 chose the arrangement, and but for magnetic metals and some other magnets set the film's thinning and inner displacements and each slab's far face, which DFT holds as they are. r²SCAN+rVV10 in our DFT code (PAW, 480 eV, dipole correction) relaxed up to 6 Å on each side of the interface, and the same atoms of each slab alone, for up to three pairs of endings. The values are those of the pair with the highest work of separation less the cost of its two cuts, which is the potential's less what the bare slabs gain in DFT.", "check_against_measurements": {"summary": "The works were compared with published values for 30 pairs. The 6 pairs of solid elements, whose values rest on estimated surface energies, were 0.27 J/m² off (root mean square), but the 24 of a metal on a carbide, nitride or boride, mostly measured as liquid drops and then raised by 28% (the median by which the solid metals' calculated surface energies exceed their liquids' measured surface tensions), were 1.3 J/m² too high on average, and their differences hardly beat predicting none (1.15 against 1.26 J/m²). The work functions of 41 faces, nearly all of elements, were 0.31 eV off, and 0.11 eV too low on average. Works between other compounds, and the distance, are unchecked. About a fifth of the library was added after this comparison: most of its magnets, ordered alloys and semimetals, every crystal of over 24 atoms, and those with Pr, Nd or a noble gas.", "properties": {"work of separation": {"bar": "missed, with an error in a change of 1.18 J/m², against a bar of 0.45 and 1.44 for predicting no change", "least_change_taken_as_resolved": "1.45 J/m²"}, "contact potential": {"bar": "missed, with an error in a change of 0.41 eV, against a bar of 0.30 and 0.82 for predicting no change", "least_change_taken_as_resolved": "0.45 eV"}}}, "warnings": ["Nothing tests how far the two crystals would react in time, or whether this interface could be grown. Other faces, endings or oxygen contents can give very different values."], "substrate": {"formula": "Nb3Sn", "space_group": "Pm-3n", "lattice_lengths_A": [5.291, 5.291, 5.291], "face": "(111)", "cells_in_the_ending": 1, "outer_planes_before_relaxing": "Nb₃, Sn at 0.8 Å, Nb₃ at 1.5 Å, Sn at 2.3 Å", "on_the_relaxed_bare_face": "each element's outermost atom lies at a depth of 0.0 Å for Nb and 0.5 Å for Sn", "bare_work_function_eV": 3.74}, "film": {"formula": "Co", "space_group": "P6_3/mmc", "lattice_lengths_A": [2.466, 2.466, 4.003], "face": "(0001)", "cells_in_the_ending": 1, "outer_planes_before_relaxing": "Co, Co at 2.0 Å", "note": "The lattice lengths are the unstrained crystal's, and the bare levels the strained film's.", "bare_work_function_eV": 5.02}, "fit": "9 cells of Co(0001) on 1 of Nb₃Sn(111), with [2-1-10] along [10-1], in 48.5 Å² and 86 atoms; the film is strained by +1.1% and +1.1% in the plane and −1.2% along its normal", "values": {"work_of_separation_J_per_m2": 3.52, "shortest_distance_across_A": 2.37, "contact_potential_eV": 1.28}, "standard_errors": {}, "definitions": {"work_of_separation_J_per_m2": "The energy to part the interface into two relaxed slabs, with the film still strained.", "shortest_distance_across_A": "The shortest distance between an atom of the substrate and one of the film.", "contact_potential_eV": "The film's work function less the substrate's, on the bare faces that join."}, "search": ["the learned potential PET-MAD, with D3's dispersion, relaxed 32 placings of 2 pairs of endings, and has a work of separation of 4.34 J/m² for this one", "Nb₃Sn ends, before relaxing and in one cell of its face, in Nb₃, Sn at 0.8 Å, Nb₃ at 1.5 Å, Sn at 2.3 Å", "Co ends, before relaxing and in one cell of its face, in Co, Co at 2.0 Å", "the potential has no spin, and was given Ni in place of Co", "in the search, ferromagnetic Co kept its bulk's structure throughout"], "other_endings": ["in the same DFT with Nb₃Sn ending in Sn, Nb₃ at 0.8 Å, Sn at 1.5 Å, Nb₃ at 2.3 Å, which ranks 0.42 J/m² behind: contact potential +0.86 eV and work of separation 3.10 J/m², with a bare work function of 4.16 eV for Nb₃Sn and Co–Nb nearest across (its joined cell's furthest atom, of Sn, moved 0.43 Å)"], "bonding": "shortest distance across 2.37 Å (Co–Nb, the film's atom first); contacts within 1.17 times their covalent radii and 0.7 Å of both atoms' shortest: Co–Nb 28.9 per nm² at 2.37–3.01 Å, Co–Sn 6.2 per nm² at 2.81–2.99 Å", "structure": {"cell_A": [[7.483, 0.0, 0.0], [-3.741, 6.48, 0.0], [0.0, 0.0, 36.0]], "symbols": "Sn Nb Nb Nb Sn Nb Nb Nb Sn Nb Nb Nb Sn Nb Nb Nb Sn Nb Nb Nb Sn Nb Nb Nb Sn Nb Nb Nb Sn Nb Nb Nb Co Co Co Co Co Co Co Co Co Co Co Co Co Co Co Co Co Co Co Co Co Co Co Co Co Co Co Co Co Co Co Co Co Co Co Co Co Co Co Co Co Co Co Co Co Co Co Co Co Co Co Co Co Co", "substrate_atoms": 32, "positions_from_the_learned_potential_A": [[-0.0, 4.33, 6.51], [2.94, 4.94, 7.41], [1.74, 0.08, 7.41], [6.55, 1.47, 7.42], [3.74, 2.16, 7.99], [1.03, 5.91, 8.76], [-1.89, 4.41, 8.76], [0.87, 2.64, 8.76], [0.0, 0.0, 9.7], [2.82, 0.54, 10.28], [5.61, 2.18, 10.28], [2.79, 3.77, 10.28], [0.0, 4.32, 11.08], [0.94, 1.62, 11.85], [5.61, -0.0, 11.85], [-2.81, 4.86, 11.85], [3.74, 2.16, 12.62], [-0.95, 2.66, 13.34], [1.91, 4.34, 13.34], [-0.97, 5.97, 13.34], [7.48, 0.0, 14.15], [4.6, 3.79, 14.92], [1.9, 2.1, 14.92], [4.73, 0.6, 14.93], [-0.0, 4.32, 15.43], [2.88, 4.95, 16.6], [1.82, 0.02, 16.51], [-0.9, 1.55, 16.59], [3.76, 2.15, 17.28], [0.75, 5.95, 17.62], [-1.81, 4.15, 17.61], [1.09, 2.89, 17.61], [1.3, 3.52, 29.49], [0.06, 2.8, 27.51], [1.3, 3.52, 25.54], [0.06, 2.8, 23.56], [1.3, 3.52, 21.58], [0.06, 2.8, 19.61], [3.8, 3.52, 29.49], [2.55, 2.8, 27.51], [3.8, 3.52, 25.54], [2.55, 2.8, 23.56], [3.8, 3.52, 21.58], [2.55, 2.8, 19.61], [-1.19, 3.52, 29.49], [5.05, 2.8, 27.51], [-1.19, 3.52, 25.54], [5.05, 2.8, 23.56], [-1.19, 3.52, 21.58], [5.05, 2.8, 19.61], [2.55, 1.36, 29.49], [1.3, 0.64, 27.51], [2.55, 1.36, 25.54], [1.3, 0.64, 23.56], [2.55, 1.36, 21.58], [1.3, 0.64, 19.61], [5.05, 1.36, 29.49], [3.8, 0.64, 27.51], [5.05, 1.36, 25.54], [3.8, 0.64, 23.56], [5.05, 1.36, 21.58], [3.8, 0.64, 19.61], [0.06, 1.36, 29.49], [6.29, 0.64, 27.51], [0.06, 1.36, 25.54], [6.29, 0.64, 23.56], [0.06, 1.36, 21.58], [6.29, 0.64, 19.61], [0.06, 5.68, 29.49], [-1.19, 4.96, 27.51], [0.06, 5.68, 25.54], [-1.19, 4.96, 23.56], [0.06, 5.68, 21.58], [-1.19, 4.96, 19.61], [2.55, 5.68, 29.49], [1.3, 4.96, 27.51], [2.55, 5.68, 25.54], [1.3, 4.96, 23.56], [2.55, 5.68, 21.58], [1.3, 4.96, 19.61], [-2.44, 5.68, 29.49], [3.8, 4.96, 27.51], [-2.44, 5.68, 25.54], [3.8, 4.96, 23.56], [-2.44, 5.68, 21.58], [3.8, 4.96, 19.61]], "relaxed_positions_A": [[-0.0, 4.33, 6.51], [2.94, 4.94, 7.41], [1.74, 0.08, 7.41], [6.55, 1.47, 7.42], [3.74, 2.16, 7.99], [1.03, 5.91, 8.76], [-1.89, 4.41, 8.76], [0.87, 2.64, 8.76], [0.0, 0.0, 9.7], [2.82, 0.54, 10.28], [5.61, 2.18, 10.28], [2.79, 3.77, 10.28], [0.0, 4.32, 11.08], [0.94, 1.62, 11.85], [5.61, 0.0, 11.85], [-2.81, 4.86, 11.85], [3.74, 2.16, 12.62], [-0.98, 2.67, 13.35], [1.92, 4.32, 13.34], [-0.97, 6.0, 13.34], [7.46, 0.01, 14.14], [4.61, 3.82, 14.9], [1.87, 2.14, 14.89], [4.71, 0.6, 14.91], [-0.01, 4.34, 15.43], [2.82, 4.97, 16.62], [1.81, 0.03, 16.45], [-0.92, 1.61, 16.58], [3.73, 2.19, 17.19], [0.69, 5.95, 17.69], [-1.8, 4.22, 17.66], [1.03, 2.93, 17.67], [1.31, 3.51, 29.55], [0.06, 2.79, 27.57], [1.31, 3.51, 25.59], [0.05, 2.78, 23.62], [1.29, 3.47, 21.64], [-0.09, 2.74, 19.75], [3.8, 3.51, 29.55], [2.55, 2.79, 27.57], [3.8, 3.51, 25.59], [2.57, 2.79, 23.63], [3.8, 3.52, 21.58], [2.57, 2.74, 19.68], [-1.19, 3.51, 29.55], [5.05, 2.79, 27.57], [-1.19, 3.51, 25.59], [5.03, 2.78, 23.65], [-1.22, 3.51, 21.67], [5.04, 2.74, 19.62], [2.55, 1.35, 29.55], [1.31, 0.63, 27.57], [2.55, 1.35, 25.59], [1.3, 0.63, 23.65], [2.51, 1.32, 21.62], [1.33, 0.56, 19.2], [5.05, 1.35, 29.55], [3.8, 0.63, 27.57], [5.05, 1.35, 25.59], [3.8, 0.64, 23.63], [5.11, 1.34, 21.59], [3.79, 0.65, 19.76], [0.06, 1.35, 29.55], [6.3, 0.63, 27.57], [0.06, 1.35, 25.59], [6.3, 0.63, 23.63], [0.09, 1.29, 21.54], [6.35, 0.57, 19.35], [0.06, 5.67, 29.55], [-1.19, 4.95, 27.57], [0.06, 5.67, 25.59], [-1.19, 4.96, 23.62], [0.12, 5.67, 21.68], [-1.07, 4.98, 19.81], [2.55, 5.67, 29.55], [1.31, 4.95, 27.57], [2.55, 5.67, 25.59], [1.33, 4.94, 23.64], [2.58, 5.68, 21.54], [1.38, 4.82, 19.71], [-2.43, 5.67, 29.55], [3.8, 4.95, 27.57], [-2.43, 5.67, 25.59], [3.8, 4.95, 23.62], [-2.45, 5.68, 21.54], [3.81, 4.93, 19.47]], "largest_force_eV_per_A": 0.067}, "run_times": ["structure search with the learned potential PET-MAD and D3 (86 atoms): 121 s on 16 vCPUs (Intel Xeon).", "r²SCAN+rVV10 relaxation of a slab in our DFT code, 5 runs (32 to 86 atoms): 90 to 3,001 s each on 16 vCPUs (AMD EPYC, Intel Xeon).", "r²SCAN+rVV10 single point of a slab in our DFT code, 2 runs (86 atoms): 387 to 428 s each on 60 vCPUs (AMD EPYC).", "r²SCAN+rVV10 single point of a slab in our DFT code, 3 runs (32 to 54 atoms): 57 to 288 s each on 16 vCPUs (AMD EPYC, Intel Xeon)."]}